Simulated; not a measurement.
{"step": "(Cp)* → cyclo[CCHCHCHCH]* + H*", "abbreviations": {"Cp": "cyclopentadienyl, C5H5"}, "face": "Rh(211)", "about": "Part of a network of reactions for the thermal atomic layer deposition of Rh on itself. The slab was cut from the crystal at rev-vdW-DF2's lattice (a = 3.811 Å), and is 8.4 Å thick, with its lowest 50% of atoms held. It has (111) terraces three atoms wide, between (100) steps. In rev-vdW-DF2's tests of this slab with Cl, CO and an adatom, a finer k-mesh than the energies' moved an energy of adsorption by up to 0.02 eV (1.3%), a wider cell (where the site was the same) by 0.006 eV (0.4%), and more held layers by 0.03 eV (1.7%), where the percentages are of those energies' mean size. The clean slab has no moment in rev-vdW-DF2, but r²SCAN+rVV10 has a magnetic state that is 2 meV an atom lower, which isn't used.", "method": "Plane-wave PAW DFT in our DFT code. rev-vdW-DF2 made the structures and vibrations, from starts that learned potentials proposed, and r²SCAN+rVV10, optB88-vdW and RPBE are single points on those structures. optB88-vdW is close kin to rev-vdW-DF2, so their agreement shows little, and RPBE has no dispersion, so it binds large fragments too weakly. A star marks what is adsorbed. Each fragment is alone in its cell on a clean face, where a film that grows is crowded and rough. Energies are electronic, with no zero-point energy unless they say so. The slab is Rh72, with its lowest 36 atoms held, in a cell of 1.07 nm² by 25 Å, with a dipole correction. Its k-mesh is 2×2 shifted for structures and 3×3 for energies, which are extrapolated from a Gaussian smearing of 0.2 eV. Each energy had a search for lower electronic states. rev-vdW-DF2's also tested for a magnet, and the other methods have spin only where it found one. Wavenumbers are with the slab held still, so by the reduced mass the stretch of a bond to one of its atoms is too low, by up to about half where that atom is much the lighter. Reactants and products are each at their lowest found, and apart, from runs that aren't among those timed here. Atoms count as bonded within 1.22 times the sum of their covalent radii plus 0.1 Å, and hollows of different stacking aren't told apart.", "search": "The learned potential PET-MAD began 18 scans and 40 guesses with the bonds half made, and refined the lowest, which it also tried at 24 other places. Another learned potential climbed from 32 copies of the lowest tops. DFT tried 1 of the lowest paths, and a lower one may exist. Moves between sites and conformers are taken to be faster than the step. One calculator jumped between all these structures, which is the likely cause of any warning on its trajectory's energy.", "known_errors": ["Against 15 barriers of small molecules on Ru, Rh, Ir and NiAl, derived from measurements (three are those of functionals that match molecular beams, one of them RPBE), the mean absolute error was 0.41 eV (46% of the mean size) in rev-vdW-DF2, 0.50 (55%) in r²SCAN+rVV10, 0.35 (39%) in optB88-vdW and 0.16 (18%) in RPBE. On average rev-vdW-DF2 put the 7 from the gas 0.56 eV (77%) too low, the 5 splittings on the surface 0.29 eV (31%) too low and the 3 recombinations 0.28 eV (22%) too high. In rev-vdW-DF2, 29 differences between them of over 0.2 eV (0.87 on average) were 58% off, and 86% had the right sign. So rev-vdW-DF2 missed our pass mark (0.2 eV and 25%, with differences under 50% off and 85% right in sign). RPBE met it. Trends between faces are barely tested. No measured case had a halogen, a precursor or a large ligand, or was on Mo or a silicide.", "A random 162 steps were searched again on PET-MAD alone, about three times as hard and from another seed. In rev-vdW-DF2 its top was over 0.1 eV lower (about 14% of a typical barrier) in 24, and that much higher in 11. Only 10 of the lower ones were converged saddles that lead to the products, and those were at most 0.5 eV lower.", "As a test of the program alone, VASP made r²SCAN+rVV10 single points on the same structures for 1099 steps of smaller fragments without spin. Its barriers differed from our DFT code's by a mean 0.004 eV (0.6% of their mean size), and by at most 0.03."], "outcome": "The top is a saddle that was converged on DFT's forces, with a negative curvature along its mode. DFT relaxations from its two sides gave the structures before and after it. Those could stop at 0.05 eV/Å, so either may be a shelf and no true minimum.", "top_above_the_reactants_eV": {"rev-vdW-DF2": 0.76, "r²SCAN+rVV10": 0.64, "optB88-vdW": 0.91, "RPBE": 1.18, "range": "0.54 eV, 62% of their mean size (0.27 eV without RPBE)"}, "reaction_energy_eV": {"rev-vdW-DF2": 0.12, "r²SCAN+rVV10": -0.07, "optB88-vdW": 0.25, "RPBE": 0.53, "range": "0.60 eV, 247% of their mean size (0.32 eV without RPBE)", "signs": "differ"}, "rates": {"about": "By transition-state theory, at kT/h over the highest in free energy of the top and the two sides, with no tunnelling, diffusion or count of equivalent paths. Where two fragments meet, a constant is per site, and is to be multiplied by both coverages. The adsorbate's atoms vibrate harmonically on a rigid slab, with imaginary modes and those under 50 cm⁻¹ raised to that, which understates the entropy of what is loosely bound.", "°C": [200, 300, 400], "forward": {"rev-vdW-DF2_zero_point_change_to_the_top_eV": -0.19, "rev-vdW-DF2_prefactor_over_the_top_at_300_°C_per_s": "1.1e+13", "log10_rate_constant_per_s": {"rev-vdW-DF2": [6.8, 8.0, 8.8], "r²SCAN+rVV10": [8.1, 9.1, 9.7], "optB88-vdW": [5.2, 6.7, 7.7], "RPBE": [2.4, 4.4, 5.7], "range": [5.7, 4.7, 4.0], "range_without_RPBE": [2.9, 2.4, 2.0]}}, "backward": {"rev-vdW-DF2_zero_point_change_to_the_top_eV": -0.02, "rev-vdW-DF2_prefactor_over_the_top_at_300_°C_per_s": "8.8e+12", "log10_rate_constant_per_s": {"rev-vdW-DF2": [6.2, 7.4, 8.3], "r²SCAN+rVV10": [5.5, 6.8, 7.8], "optB88-vdW": [6.0, 7.2, 8.1], "RPBE": [6.2, 7.4, 8.3], "range": [0.7, 0.6, 0.5], "range_without_RPBE": [0.7, 0.6, 0.5]}}}, "in_rev-vdW-DF2": {"apart": {"(Cp)*": "C to 1 Rh (×5)", "cyclo[CCHCHCHCH]*": "C to 3 Rh; C to 1 Rh (×4)", "H*": "H to 2 Rh"}, "along_the_path": {"before": {"eV_against_the_top_on_the_structures_mesh": -0.38, "parting_C9–H10_Å": 1.11, "bonded": "C to 1 Rh (×5)"}, "top": {"eV_against_the_top_on_the_structures_mesh": 0.0, "parting_C9–H10_Å": 1.58, "bonded": "C to 2 Rh (×2); C to 1 Rh (×2); C to 3 Rh; H to 1 Rh"}, "after": {"eV_against_the_top_on_the_structures_mesh": -0.52, "parting_C9–H10_Å": 2.88, "bonded": "C to 2 Rh (×2); C to 1 Rh (×2); C to 3 Rh; H to 3 Rh"}}, "at_the_top": {"bonds_to_the_slab_Å": {"C1–Rh(s)": [2.36, 2.53], "C3–Rh(s)": [2.11], "C5–Rh(s)": [2.11], "C7–Rh(s)": [2.37, 2.53], "C9–Rh(s)": [2.0, 2.46, 2.47], "H10–Rh(s)": [1.63]}, "own_bonds_Å": {"C1–C3": 1.46, "C3–C5": 1.47, "C5–C7": 1.46, "C1–C9": 1.46, "C7–C9": 1.45}, "bader_charge_e": -0.29, "bader_charges_e": {"C1": -0.11, "C3": -0.1, "C5": -0.1, "C7": -0.11, "C9": -0.16}, "work_function_eV": {"clean": 5.15, "with_it": 4.52}, "d_band_centre_of_the_bonded_atoms_when_clean_eV": -1.76, "largest_move_of_a_slab_atom_Å": 0.15, "wavenumbers_cm-1": "799i 104 146 193 271 284 390 429 553 583 727 728 751 781 827 840 927 959 1012 1017 1129 1234 1241 1285 1308 1826 3036 3047 3071 3074", "structure_Å": "C1 0.00 0.00 1.08; H2 1.04 -0.24 1.29; C3 -1.11 -0.66 1.75; H4 -0.95 -1.38 2.56; C5 -2.25 0.27 1.75; H6 -2.99 0.27 2.56; C7 -1.82 1.49 1.08; H8 -2.27 2.46 1.29; C9 -0.44 1.32 0.66; H10 0.52 2.50 1.05; Rh(s) 0.18 -0.09 -1.28; Rh(s) -1.33 -1.89 0.05; Rh(s) -3.41 -0.19 0.05; Rh(s) -1.94 1.65 -1.28; Rh(s) 0.55 2.53 -0.58"}}, "run_times": ["a search for a fragment's poses with the learned potential PET-MAD (82 atoms): 454 s on 16 vCPUs (AMD EPYC).", "a search for a step's saddles with the learned potential PET-MAD (82 atoms): 804 s on 16 vCPUs (Intel Xeon).", "rev-vdW-DF2 search for a saddle and its ends in our DFT code, with the learned potential PET-MAD choosing the steps (82 atoms): 471 s on 16 vCPUs (AMD EPYC).", "rev-vdW-DF2 relaxation of a slab in our DFT code (72 atoms): 34 s on 16 vCPUs (AMD EPYC).", "rev-vdW-DF2 single point on a slab in our DFT code, with a search for lower electronic states, 3 runs (72 to 82 atoms): 25 to 363 s each on 16 vCPUs (AMD EPYC).", "r²SCAN+rVV10 single point on a slab in our DFT code, with a search for lower electronic states, 2 runs (72 to 82 atoms): 122 to 507 s each on 16 vCPUs (AMD EPYC, Intel Xeon).", "optB88-vdW single point on a slab in our DFT code, with a search for lower electronic states, 2 runs (72 to 82 atoms): 38 to 55 s each on 16 vCPUs (AMD EPYC).", "RPBE single point on a slab in our DFT code, with a search for lower electronic states, 2 runs (72 to 82 atoms): 29 to 46 s each on 16 vCPUs (AMD EPYC).", "searches for saddles and their ends with a learned potential, and not DFT (82 atoms): 16 s on one shared H100.", "rev-vdW-DF2 force constants of an adsorbate by finite differences in our DFT code, 2 runs (82 atoms): 463 to 1,984 s each on 16 vCPUs (AMD EPYC, Intel Xeon)."]}